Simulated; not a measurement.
{"property": "migration barrier of a dopant or an impurity", "host": "Y3Al5O12", "host_structure": "garnet", "guest": "B", "defect": "interstitial B", "charge": 3, "unpaired_electrons": 0, "choice_of_charge": "A rough first look in r²SCAN tried the charges +3, +1 and −1. This one was taken as the lowest of those over part of the gap. It needn't be the stable one at a given Fermi level.", "definition": "The highest point of the lowest path that was found on which the guest can travel without end in at least one direction, counted from the defect's lowest form (a form is a relaxed local minimum), at a fixed charge and spin. As for diffusion in equilibrium, the path needn't pass through that form, though a guest that starts there has to get out of it first. The guest may take a host atom's site while that atom stays beside it (within 3.3 Å for the lowest form, unless the path has a lower one, and about 4.7 Å on the way, or 0.3 Å more in the larger cell). It leaves out the energy to form the defect, and any trapping at others.", "method": "Plane-wave PAW DFT in our DFT code, on the host's r²SCAN lattice, with the supercell fixed and all atoms free. Forms were relaxed from many starts and joined by climbing-image elastic bands, in r²SCAN at 420 eV, in 80 sites with one mean-value k-point. The search then went on from its low forms and hops in 320 sites with the Γ point. In all it took 189 relaxations and 159 bands in r²SCAN. r²SCAN's barrier is from single points on the deciding structures, at 520 eV with one mean-value k-point. HSE06's adds to each of those the change from r²SCAN to HSE06 in the 80-site cell, where both relaxed the forms and the bands. HSE06 had no search of its own. The barrier has no spin polarisation. Single points at 420 eV, with the searches' k-points, then tested the lowest form and the highest saddle against r²SCAN's triplet and, if that lay under 2.5 eV above, against a start with opposite spins. Warnings about magnetism can come from those. A charged cell has a uniform background, and no correction, which would nearly cancel in a barrier. There is no zero-point, thermal, spin–orbit or added dispersion term.", "known_errors": "Against measured barriers of interstitials, r²SCAN missed 13 in covalent semiconductors, mostly silicon, by 0.11 eV on average (at worst 0.75 too low); 5 of H, Li and He in TiO₂, SnO₂ and In₂O₃ by 0.42 eV on average (at worst 1.15 too low); and 10 loosely measured ones, most in nitrides, by 0.43 eV on average (at worst 1.15 too low). HSE06 did about as well. None was of a halogen or in HfO₂, ZrO₂ or Al₂O₃, and a measured barrier can include trapping or be along a harder direction. The search can miss a lower form or path. A second one, with other random starts and twice the effort, moved 3 of 97 barriers by over 0.1 eV. VASP, on the same structures, came within 0.02 eV of 18 r²SCAN barriers of closed-shell defects in hosts with a gap, on average, and 0.11 at worst.", "migration_barrier_eV": {"r2SCAN": 1.27, "HSE06": 1.25}, "r2SCAN_barrier_is_for_travel": "in all three dimensions", "directions": {"about": "These are r²SCAN's as relaxed, and those by extent count from form A. Directions and planes are in the conventional cell, and stand for their equivalents, which together may span more dimensions than one path does. All but the lowest had a lighter search, and so are upper bounds.", "r2SCAN_barriers_by_extent_of_travel_eV": {"in all three dimensions": 1.27}}, "path": {"about": "Structures and energies here are r²SCAN's as relaxed, before the final single points, and energies count from form A. A letter stands for all of a form's copies by symmetry, and a hop may be taken either way. Up to five of the lowest forms are listed, with those on the path. Other atoms than those named may lie well off their sites.", "forms": {"A": {"r2SCAN_energy_eV": 0.0, "is": "B between the sites. Nearest to the guest are 3 O at 1.34 to 1.42 Å."}, "B": {"r2SCAN_energy_eV": 0.05, "is": "B between the sites. Nearest to the guest are 4 O at 1.45 to 1.52 Å."}, "C": {"r2SCAN_energy_eV": 0.11, "is": "B between the sites. Nearest to the guest are 3 O at 1.34 to 1.42 Å."}, "D": {"r2SCAN_energy_eV": 0.29, "is": "B between the sites. Nearest to the guest are 3 O at 1.36 to 1.40 Å."}, "E": {"r2SCAN_energy_eV": 0.36, "is": "B between the sites. Nearest to the guest are 3 O at 1.35 to 1.42 Å."}, "F": {"r2SCAN_energy_eV": 0.59, "is": "B between the sites. Nearest to the guest are 3 O at 1.34 to 1.45 Å."}, "G": {"r2SCAN_energy_eV": 1.1, "is": "B between the sites. Nearest to the guest are 4 O at 1.41 to 1.61 Å."}, "H": {"r2SCAN_energy_eV": 1.11, "is": "B between the sites. Nearest to the guest are 3 O at 1.35 to 1.43 Å."}, "I": {"r2SCAN_energy_eV": 1.12, "is": "B between the sites. Nearest to the guest are 4 O at 1.40 to 1.58 Å."}}, "hops": [{"hop": 1, "between": ["A", "F"], "largest_moves": "B by 0.9 Å and O by 0.8 Å", "r2SCAN_energies_along_it_eV": [0.0, 0.14, 0.38, 0.6, 0.59]}, {"hop": 2, "between": ["B", "F"], "largest_moves": "Al by 0.8 Å and B by 0.6 Å", "r2SCAN_energies_along_it_eV": [0.05, 0.32, 0.39, 0.6, 0.59]}, {"hop": 3, "between": ["B", "I"], "largest_moves": "B by 1.2 Å", "r2SCAN_energies_along_it_eV": [0.05, 0.41, 0.53, 0.85, 1.23, 1.12]}, {"hop": 4, "between": ["I", "H"], "largest_moves": "O by 0.5 Å and B by 0.4 Å", "r2SCAN_energies_along_it_eV": [1.12, 1.21, 1.18, 1.12, 1.11]}, {"hop": 5, "between": ["H", "G"], "largest_moves": "O by 0.5 Å and B by 0.4 Å", "r2SCAN_energies_along_it_eV": [1.11, 1.11, 1.2, 1.09, 1.1]}, {"hop": 6, "between": ["C", "G"], "largest_moves": "O by 0.8 Å", "r2SCAN_energies_along_it_eV": [0.11, 0.25, 0.83, 1.12, 1.1]}, {"hop": 7, "between": ["C", "B"], "largest_moves": "Al by 0.8 Å and B by 0.7 Å", "r2SCAN_energies_along_it_eV": [0.11, 0.34, 0.29, 0.24, 0.05]}, {"hop": 8, "between": ["B", "D"], "largest_moves": "B by 1.8 Å", "r2SCAN_energies_along_it_eV": [0.05, 0.29, 0.87, 1.27, 1.1, 1.12, 0.54, 0.29], "is_the_highest": true}, {"hop": 9, "between": ["D", "B"], "largest_moves": "B by 0.6 Å", "r2SCAN_energies_along_it_eV": [0.29, 0.32, 0.25, 0.1, 0.05]}], "a_sequence_of_hops_that_repeats": [1, 2, 3, 4, 5, 6, 7, 8, 9, 2, 1], "at_the_highest_saddle": "Nearest to the guest are 3 O at 1.40 to 1.43 Å and 1 O at 1.95 Å."}, "r2SCAN_as_relaxed_by_sites_in_the_supercell_eV": {"80": 1.3, "320": 1.27, "80, for the larger cell's form and saddle": 1.13}, "structures": {"about": "The cells are the host's r²SCAN ones. The atoms are those within 4.5 Å of the guest, in Å from it, as r²SCAN relaxed them. The saddle needn't lie beside the lowest form.", "space_group": "Ia-3d (230)", "conventional_cell_ang": [[12.009, 0.0, 0.0], [0.0, 12.009, 0.0], [0.0, 0.0, 12.009]], "supercell_ang": [[12.009, 12.009, 0.0], [12.009, -12.009, 0.0], [-12.009, 0.0, -12.009]], "lowest_form": ["B 0.00 0.00 0.00", "O -0.32 1.17 -0.57", "O 1.16 -0.70 -0.19", "O -0.83 -0.59 1.00", "Al 1.04 -1.38 1.83", "O 1.24 0.45 2.25", "Al -2.23 -1.38 0.11", "Al 1.81 -0.36 -1.98", "Y -0.59 1.91 1.89", "O 0.33 -1.04 -2.61", "O -2.73 -0.12 -0.98", "Al -2.14 1.68 -1.30", "O -1.49 -2.55 -0.96", "O 2.25 1.31 -1.95", "Y 0.78 -2.90 -1.30", "O 0.57 -3.05 1.10", "O 1.31 2.88 1.08", "O -2.42 2.28 0.52", "Al 2.44 1.65 1.66", "Y 0.97 3.10 -1.32", "O -1.69 1.06 -3.07", "O 3.58 1.00 0.46", "Y -2.08 -1.33 -2.87", "O 2.90 -1.89 -1.61", "O 0.31 -1.68 3.47", "O 2.78 -1.87 1.98", "O -2.42 1.03 2.92", "O -3.26 -1.93 1.37", "O -1.43 3.40 -1.65", "Y -2.11 -1.34 3.25", "Al -3.57 1.65 1.71", "Y 4.18 -1.32 0.22"], "highest_saddle": ["B 0.00 0.00 0.00", "O 0.27 1.20 -0.67", "O -0.07 -0.08 1.42", "O -0.99 -0.72 -0.75", "O 1.80 -0.75 -0.04", "Al -0.29 0.23 -2.16", "Al 1.04 -1.57 1.32", "Al -0.59 1.92 1.49", "O -2.22 1.17 0.97", "O -0.18 -2.65 0.77", "O 0.77 -1.04 -2.56", "Y -2.05 -1.44 1.41", "O 1.24 2.28 1.63", "Y 2.61 1.81 -0.22", "Al 2.51 -1.34 -1.79", "Y -0.45 -2.88 -1.72", "O -1.17 1.41 -2.99", "O -0.87 3.51 0.69", "O 3.06 0.49 -2.05", "Y -0.53 3.27 -1.75", "O 2.16 -1.94 2.53", "Al -3.47 1.70 -0.19", "O 1.88 -3.12 -1.33", "O -1.08 2.01 3.19", "O 1.88 2.93 -2.08", "Al 2.45 1.66 2.79", "O 3.66 1.05 1.64", "O -3.81 -1.86 0.06", "O -4.00 0.44 -1.32", "O -2.88 2.91 -1.33", "O 1.80 0.45 3.91", "Al -3.71 -1.35 -1.76", "O -1.66 -1.64 3.65", "Al 2.50 1.71 -3.21", "Y 4.03 -1.33 1.31"]}, "warnings_in_any_run_including_those_set_aside": {"cutoff_below_recommended": "The cutoff of 420 eV is below the recommended 500 eV.", "lost_moment": "An atom or the cell lost its initial magnetic moment.", "changed_spin": "The magnetic moment of an atom or the cell changed by 0.0 Bohr magnetons between two SCF runs.", "neb_end_point": "The first end point is at least 0.028 eV higher than another geometry on the same side of the energy maximum, so the barrier from this end point is underestimated."}, "run_times": ["a first look at one charge, with several r²SCAN relaxations side by side, in our DFT code (81 atoms): 216 s on 16 vCPUs (AMD EPYC).", "a stretch of the search, which is many r²SCAN relaxations and elastic bands, in our DFT code, 4 runs (81 to 321 atoms): 2,487 to 6,361 s each on 16 vCPUs (AMD EPYC).", "r²SCAN single point, in our DFT code, 2 runs (81 atoms): 14 to 16 s each on 16 vCPUs (AMD EPYC).", "r²SCAN single point, at the higher cutoff and on the finer mesh, in our DFT code, 7 runs (321 atoms): 76 to 102 s each on 16 vCPUs (AMD EPYC).", "relaxations in r²SCAN and then in HSE06, in our DFT code, 3 runs (81 atoms): 44 to 63 s each on 16 vCPUs (AMD EPYC).", "elastic bands in r²SCAN and then in HSE06, with their ends' relaxations, in our DFT code, 4 runs (81 atoms): 188 to 310 s each on 16 vCPUs (AMD EPYC).", "HSE06 single point, in our DFT code (81 atoms): 31 s on 16 vCPUs (AMD EPYC).", "r²SCAN single points that test a closed shell against spin-polarised states, in our DFT code, 3 runs (81 to 321 atoms): 38 to 212 s each on 16 vCPUs (AMD EPYC)."]}